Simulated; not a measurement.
{"formula": "ThMgAsN", "space_group": "R-3m", "property": "effective masses", "method": {"name": "r²SCAN without spin–orbit coupling or phonons, as the bare bands' conductivity masses, averaged over each edge's carriers at 300 K", "program": "The DFT code and BoltzTraP2 26.3.1", "known_error": "We have no test on the bands of thorium, whose masses depend strongly on the functional."}, "notes": ["A carrier's mass is the harmonic mean over directions.", "The distance to the next band is the least at one k-point, among the states within 0.1 eV of the edge.", "Spin–orbit coupling splits a degenerate valence top, and can make the holes' density-of-states mass lighter.", "In reality an actinide's 5f bands are much changed by spin–orbit coupling and by correlation, which are left out, so the figures for any edge that is made of them are only a rough guide.", "Coordinates of k are in the reciprocal axes of the conventional cell.", "The remaining notes are on the crystal's structure and ground state.", "The gap in r²SCAN is typically 20 to 30% too narrow, by our tests."], "structure": {"cell": {"a": 4.171, "c": 32.358}, "sites": [["Th", "6c", 0, 0, 0.1227], ["Mg", "6c", 0, 0, 0.3035], ["As", "6c", 0, 0, 0.3889], ["N", "6c", 0, 0, 0.1943]], "relaxed_in": "r²SCAN", "starting_structure": "a calculated one from the Alexandria database"}, "values": {"electron_mass_mₑ": 0.51, "electron_masses_by_direction_mₑ": {"in the ab plane": 0.62, "along c": 0.38}, "electron_density_of_states_mass_mₑ": 0.49, "effective_density_of_conduction_states_at_300_K_per_cm3": 8.7e+18, "conduction_bottom_at": "Γ", "distance_to_the_next_conduction_band_eV": 1.13, "hole_mass_mₑ": 1.4, "hole_masses_by_direction_mₑ": {"in the ab plane": 1.2, "along c": 2.4}, "hole_density_of_states_mass_mₑ": 2.6, "effective_density_of_valence_states_at_300_K_per_cm3": 1e+20, "valence_top_at": "zone-boundary point k = (0, 0, 1.5)", "distance_to_the_next_valence_band_eV": 0.0}, "ground_state": {"method": "r²SCAN", "program": "dft", "energy_above_hull_meV_per_atom": 0, "magnetic_order": "none"}, "notes_on_the_results": {"notes": ["Two bands meet at the valence top, to within 5 meV."]}, "run_times": {"this_property": ["r²SCAN single point with band energies, 5 runs (8 atoms, 64 k-points): from 7 s (bands at 1 k-point) to 25 s (bands at 157 k-points) on 4 vCPUs (Intel Xeon), summing to 77 s.", "r²SCAN single point with band energies, 2 runs (8 atoms, 64 k-points, bands at 320 k-points): 10 to 19 s each on 16 vCPUs.", "BoltzTraP2, band interpolation and Boltzmann transport (8 atoms, 6 bands, 362 irreducible k-points): 28 s on 4 vCPUs (AMD EPYC).", "Together these used 15 vCPU-minutes."]}}